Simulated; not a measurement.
{"formula": "Mg2Ir3Sn", "space_group": "P-3m1", "property": "relaxed structure and formation energy", "method": {"name": "r²SCAN", "program": "our DFT code", "known_error": "On alloys and other crystals with few anions or none in our tests, it missed measured formation enthalpies by 0.05 eV per atom and volumes by 1.5% on average. Its competing phases and elements may have used any of our builds. Put on one zero, their energies agreed within 0.13 meV per atom in nine of ten, but about one magnetic run in fifty ended in another state."}, "notes": ["A learned potential took the relaxation's first steps, and DFT finished it. No distortion of lower symmetry was looked for, except any that an order of spins or orbitals brings, so the crystal may be unstable against one.", "The values with spin–orbit coupling rest on a further run, with no atom moved. All the others leave it out. In our tests on six compounds, our DFT code and VASP differed by 0.01 eV per atom on average in the coupling's effect on the formation energy.", "The hull is built from a list of measured and predicted phases of these elements, in the same method. Most of those were relaxed by a learned potential and then loosely by DFT, which in a few left the potential's cell as it was.", "In our tests the cohesive energies of 22 transition metals missed by 0.4 eV per atom on average, and a compound carries its elements' errors in proportion.", "The states at the Fermi level are averaged over about 0.1 eV.", "A label such as Ir1 counts that element's sites, in the structure's order.", "The formation energy is relative to hcp Mg, fcc Ir and grey Sn.", "r²SCAN puts grey tin, the reference for Sn, about 0.1 eV per atom too far below white tin, the metal (against the real difference in Mehl et al., arXiv:2010.07168). So a metal's formation energy can be about 0.1 eV too high for each Sn atom, as our fit to measured intermetallics also finds, with a wide scatter. That changes its energy above the hull only where elemental Sn is a competing phase."], "caution": "Some of these results are doubtful; see the notes after them.", "values": {"formation_energy_eV_per_atom": -0.427, "energy_above_hull_meV_per_atom": 0, "cohesive_energy_eV_per_atom": 5.1, "band_gap_eV": 0.0, "states_at_fermi_level_per_eV_per_atom": 0.19, "unenhanced_sommerfeld_coefficient_mJ_per_K2_per_mol_of_atoms": 0.44, "density_g_per_cm3": 13.43, "volume_Å3_per_atom": 15.33, "magnetic_order": "none", "formation_energy_with_spin_orbit_eV_per_atom": -0.397, "band_gap_with_spin_orbit_eV": 0.0, "states_at_fermi_level_with_spin_orbit_per_eV_per_atom": 0.19, "dimensions_of_bonding": 3, "is_polar": false, "nearest_neighbours_Å": {"Mg–Ir": 2.66, "Ir–Sn": 2.71}, "neighbours": {"Mg": "8 Ir at 2.66 to 2.75 Å, 3 Mg at 3.06 Å and 3 Sn at 3.17 Å", "Ir1": "6 Mg at 2.69 Å, 2 Sn at 2.71 Å and 6 Ir at 3.14 Å", "Ir2": "5 Mg (1 at 2.66, 3 at 2.74 and 1 at 2.75 Å), 3 Sn at 2.71 Å and 6 Ir (3 at 3.11 and 3 at 3.14 Å)", "Sn": "8 Ir at 2.71 Å and 6 Mg at 3.17 Å"}, "lowest_mixture_of_other_formulas": [{"formula": "MgIr2Sn", "space_group": "Fm-3m", "share_of_atoms": 0.533, "formation_energy_eV_per_atom": -0.365, "structure_is_from": "the Materials Project"}, {"formula": "Mg2Ir3", "space_group": "C2/m", "share_of_atoms": 0.333, "formation_energy_eV_per_atom": -0.377, "structure_is_from": "the Materials Project"}, {"formula": "Mg2IrSn", "space_group": "P6_3/mmc", "share_of_atoms": 0.133, "formation_energy_eV_per_atom": -0.452, "structure_is_from": "OQMD"}], "energy_above_that_mixture_meV_per_atom": -47}, "structure": {"cell": {"a": 4.43, "c": 5.412}, "sites": [["Mg", "2d", "1/3", "2/3", 0.1554], ["Ir", "1a", 0, 0, 0], ["Ir", "2d", "1/3", "2/3", 0.6634], ["Sn", "1b", 0, 0, 0.5]], "relaxed_in": "r²SCAN", "before_relaxation": {"source": "a guess, made by putting other elements into another crystal's structure, and relaxing or resizing it with learned potentials", "space_group": "P-3m1", "cell": {"a": 4.426, "c": 5.404}, "sites": [["Mg", "2d", "1/3", "2/3", 0.1549], ["Ir", "1a", 0, 0, 0], ["Ir", "2d", "1/3", "2/3", 0.6632], ["Sn", "1b", 0, 0, 0.5]]}}, "notes_on_the_results": {"notes": ["Learned potentials relaxed some other structures of this formula and put them higher, and DFT didn't calculate them, so one may still be lower. The nearest is in space group Cmmm, and is estimated to lie about 40 meV per atom higher.", "The relaxed crystal is itself among the listed phases, one built by analogy with a form of Mg₂Rh₃Sn.", "No lower state came from starting with parallel spins."]}, "run_times": {"relaxation_and_ground_state": ["The learned potential PET-MAD, first guess at the structure, which DFT may not use (6 atoms): 14 s on 4 vCPUs (AMD EPYC).", "Our DFT code, r²SCAN single point, 5 runs (6 atoms): from 7 s (448 k-points, light settings) to 12 s (972 k-points) on 4 vCPUs (AMD EPYC), summing to 48 s.", "Our DFT code, r²SCAN relaxation (6 atoms, 525 k-points, 5 steps): 12 s on 4 vCPUs (AMD EPYC).", "Our DFT code, r²SCAN relaxation (6 atoms, 972 k-points, 4 steps): 7 s on 16 vCPUs (AMD EPYC).", "Our DFT code, r²SCAN single point with band energies (6 atoms, 486 k-points, bands at 231 k-points): 13 s on 4 vCPUs (AMD EPYC).", "Our DFT code, r²SCAN single point with density of states (6 atoms, 243 k-points, 1,944-point k-mesh for the density of states): 11 s on 4 vCPUs (AMD EPYC).", "Our DFT code, r²SCAN+SOC single point with density of states (6 atoms, 243 k-points, 1,944-point k-mesh for the density of states): 13 s on 16 vCPUs (AMD EPYC).", "Together these used 12 vCPU-minutes."]}}